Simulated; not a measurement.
{"formula": "Li5Mg2Ag5", "space_group": "C2/m", "property": "optical response and colour of a metal", "method": {"name": "r²SCAN", "program": "dft", "known_error": "In our tests on 21 metals, its reflectance near 633 nm missed the measured one by 4 percentage points in the median, but by 19 to 28 in copper, TiN and AuAl₂, and in an earlier test by 38 in VN."}, "notes": ["The spectrum is that of independent particles, without local fields or spin–orbit coupling. The free electrons' damping isn't calculated, but taken as 0.1 eV. The transitions between bands are smeared by 0.1 eV, and their lifetimes, which would smooth peaks and dips, are left out.", "A reflectance is a flat surface's at normal incidence, and the colour is that of its mirror reflection in daylight. They and ε are means over polarisations. The film is free-standing and has that mean ε, and the sunlight is AM1.5G. The sphere is far smaller than the wavelength, and a value for a range is a mean over photon energy.", "r²SCAN puts the filled d bands of Ag too high, so any transitions from them begin too low, in a true metal by some tenths of an eV.", "The lowest plasmon is taken as the first energy at which ε₁ rises through zero with an ε₂ under 2, or under 5 if that zero is sharp. The strongest peak of energy loss can lie far higher. Over 8 eV ε₁ often grazes zero, so the plasmon can be many eV wide, and another zero could have counted. Its energy hasn't been tested against measurement."], "values": {"unscreened_plasma_energy_of_free_electrons_eV": 6.11, "least_unscreened_plasma_energy_over_polarisations_eV": 5.78, "polarisation_of_plasmon_and_onset": "none, as they are those of the mean ε", "lowest_plasmon_eV": 8.18, "interband_onset_eV": null, "reflectance_percent": {"450 nm": 70, "550 nm": 83, "633 nm": 87, "650 nm": 88}, "permittivity_at_633_nm": {"ε1": -17, "ε2": 5.2}, "interband_ε2": {"0.5 eV": 126, "0.75 eV": 50, "1 eV": 26, "1.25 eV": 16, "1.5 eV": 9.7, "2 eV": 4.5, "3 eV": 3.7, "5 eV": 2.6}, "plasmonic_quality_−ε1/ε2_at_633_nm": 3.2, "colour_CIELAB": {"L*": 93, "a*": 0, "b*": 9, "C*": 9}, "sunlight_absorbed_by_an_opaque_piece_percent": 15, "daylight_through_a_10_nm_film_percent": 47, "width_of_hyperbolic_range_eV": 0.0, "absorption_of_a_small_sphere_in_water_um2_per_um3": {"400 to 700 nm": 27, "700 to 1350 nm": 1.7}, "mean_interband_ε2_from_800_to_2500_nm": 37}, "structure": {"cell": {"a": 12.283, "b": 4.054, "c": 9.164, "beta": 117.55}, "sites": [["Li", "2a", 0, 0, 0], ["Li", "4i", 0.0872, 0, 0.7681], ["Li", "4i", 0.247, 0, 0.2302], ["Mg", "4i", 0.1569, 0, 0.496], ["Ag", "2d", 0, 0.5, 0.5], ["Ag", "4i", 0.3347, 0, -0.0018], ["Ag", "4i", 0.4132, 0, 0.7485]], "relaxed_in": "r²SCAN", "starting_structure": "a calculated one from the Alexandria database"}, "ground_state": {"method": "r²SCAN", "program": "dft", "energy_above_hull_meV_per_atom": 20, "magnetic_order": "none"}, "notes_on_the_results": {"notes": ["The free electrons' plasma energy is 6.11 eV (6.3 along b, 6.2 at 5° from a and 5.8 nearly perpendicular to the ab plane). With the transitions between bands, the lowest plasmon lies at 8.18 eV, where the mean ε₁ rises through zero and ε₂, with the free electrons' part, is 1.1.", "The mean ε₂ of the transitions between bands is already over 1 at 0.3 eV, the lowest energy that is looked at, so no onset is given. A clear window, in which it stays under 1 just above the plasmon, is looked for only where the plasmon lies under 5 eV.", "At 633 nm, depending on the polarisation, the reflectance runs from 86 to 90%, a contrast of 4 points.", "Between 0.5 and 5 eV, a small sphere of it in water absorbs with its most prominent peak at 3.88 eV, where its cross-section for each volume is 158 μm² per μm³ and ε is −3.2 + 2.0i for the polarisation that absorbs most. The sphere's plasmon needs ε₁ near −3.5 and a small ε₂."]}, "run_times": {"this_property": ["r²SCAN single point with independent-particle optics (12 atoms, 288 k-points, 128 bands, k·p interpolation between the k-points): 46 s on 16 vCPUs (Intel Xeon)."]}}